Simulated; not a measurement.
{"formula": "Sc6Pb5", "space_group": "Ibam", "property": "Bader charges", "method": {"name": "r²SCAN, with Bader's analysis of the density", "program": "our DFT code", "known_error": "In our tests on over 100 crystals, our DFT code's and VASP's mean charges of an element differed by 0.01 e in the median, and by about 0.3 e at most, in perchlorates, where our DFT code's match a calculation with all the electrons."}, "notes": ["Sites are numbered by element in the order of the structure's list, and are given only where an element's atoms differ by 0.05 e or more.", "A Bader charge is not an oxidation state: in a salt it's usually smaller, and in an alloy it also counts how the atoms share the space.", "Our own script averages the atoms' charges, and gives any maximum of the density on a bond between two like atoms of a non-metal or metalloid to those atoms.", "Electrons between the atoms, as in an electride, count as an atom's unless the density has a maximum there.", "The values leave out spin–orbit coupling."], "values": {"mean_charges_e": {"Sc": 1.44, "Pb": -1.72}, "charges_of_unlike_sites_e": {"Sc1": 1.4, "Sc2": 1.45, "Sc3": 1.47, "Pb1": -1.49, "Pb2": -1.59, "Pb3": -1.97}, "mean_basin_volumes_Å3": {"Sc": 13.4, "Pb": 38.0}}, "structure": {"cell": {"a": 8.955, "b": 19.373, "c": 6.228}, "sites": [["Sc", "8g", 0, 0.3045, 0.25], ["Sc", "8j", 0.1113, 0.1429, 0], ["Sc", "8j", 0.2324, 0.4404, 0], ["Pb", "4a", 0, 0, 0.25], ["Pb", "8j", 0.102, 0.5761, 0], ["Pb", "8j", 0.1964, 0.7939, 0]], "relaxed_in": "r²SCAN", "starting_structure": "a measured one from the Crystallography Open Database"}, "ground_state": {"method": "r²SCAN", "program": "our DFT code", "energy_above_hull_meV_per_atom": 0, "magnetic_order": "none"}, "run_times": {"this_property": ["Our DFT code, r²SCAN single point with Bader charges (22 atoms, 200 k-points): 36 s on 16 vCPUs (AMD EPYC)."]}}